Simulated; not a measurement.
{"formula": "EuPd2Si2", "space_group": "I4/mmm", "property": "surface energy and work function", "of": {"face": "(0 0 1)", "termination": "half a plane of Eu, with Si at 1.21 Å beneath it as cut"}, "method": {"name": "r²SCAN on a slab", "program": "dft", "known_error": "In our r²SCAN tests on four faces of Fe and Ni, work functions were 0.25 to 1.0 eV too low, and Fe's mean surface energy matched measurement; other magnets' are untested."}, "notes": ["The slab was started in the crystal's magnetic order, and no other was tried at the face.", "The surface stress is rough: in our test on one face of a metal, it went from 0.8 to 1.9 N/m with the mesh and the thickness.", "The moments are sizes, for each element's outermost atoms, however deep those lie. Each is within a sphere whose radius is about 0.4 of its atom's shortest bond, so a change in that bond at the face changes the value by that alone.", "The cut leaves half of one plane on each side, and a face that ends in a whole plane can have very different values.", "The slab is bare and stoichiometric. A learned potential (PET-OMat) chose its cut and starting positions, from which r²SCAN relaxed it. A reconstruction may have been missed, and no other thickness was tried.", "The remaining notes are on the crystal's structure and ground state.", "r²SCAN puts Eu's filled 4f levels too high, which narrows the gap of a compound of divalent Eu or closes it, and its volume can be 5% too small. It also binds trivalent Eu too weakly, by about 0.6 eV for each Eu atom beyond its usual error, in our test against measurement.", "r²SCAN can choose the wrong magnetic order in a metal."], "caution": "The crystal's structure or ground state is in some doubt; see the notes after the results.", "values": {"surface_energy_J_per_m2": 1.41, "work_function_eV": 2.31, "tensile_surface_stress_averaged_over_directions_N_per_m": 0.5, "outer_atoms_move_out_from_slab_middle_A": {"Eu": -0.15}, "moment_within_spheres_of_topmost_atoms_μB": {"Eu": 6.89}, "their_moment_within_spheres_in_the_crystal_μB": {"Eu": 6.72}}, "structure": {"cell": {"a": 4.231, "c": 9.941}, "sites": [["Eu", "2a", 0, 0, 0], ["Pd", "4d", 0, 0.5, 0.25], ["Si", "4e", 0, 0, 0.3781]], "relaxed_in": "r²SCAN", "starting_structure": "a calculated one from the Materials Project", "slab": {"atoms": 60, "thickness_A": 14.9, "surface_cell": {"a": 8.46, "b": 8.46, "gamma": 90.1}}}, "ground_state": {"method": "r²SCAN", "program": "dft", "energy_above_hull_meV_per_atom": 0, "magnetic_order": "antiferromagnetic"}, "notes_on_the_results": {"notes": ["The cut breaks 22.3 Eu–Pd (3.26 Å), 22.3 Eu–Si (3.22 to 3.23 Å) and 5.6 Si–Si (2.42 Å) bonds per nm², for the two new faces together.", "Another cut of this face gives 1.38 J/m², as the mean of its two sides.", "The remaining notes are on the crystal's structure and ground state.", "Learned potentials relaxed some other structures of this formula and put them higher, and DFT didn't calculate them, so one may still be lower."]}, "run_times": {"this_property": ["The learned potential PET-OMat, first guess at the structure, which DFT may not use (10 atoms): 11 s on 4 vCPUs (Intel Xeon).", "The learned potential PET-OMat, screening and relaxations of candidate slabs, 4 runs: from 65 s (at most 96 atoms, 1 face) to 3.9 min (at most 96 atoms, 12 faces) on 16 vCPUs (AMD EPYC), summing to 7.9 min.", "r²SCAN relaxation in a fixed cell, 5 runs (spin-polarised, cell with vacuum): from 1.8 min (30 atoms, 35 k-points, 4 steps) to 6.2 min (60 atoms, 25 k-points, 4 steps) on 16 vCPUs, summing to 17 min.", "r²SCAN single point, 9 runs (spin-polarised): from 37 s (10 atoms, 1,400 k-points) to 6.9 min (60 atoms, 49 k-points, cell with vacuum) on 16 vCPUs, summing to 29 min.", "Together these used 14 vCPU-hours.", "These runs were for 5 cuts of its faces together."]}}